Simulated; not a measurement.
{"formula": "C13H17N3O4", "space_group": "P-1", "property": "electric field gradients and quadrupole couplings", "method": {"name": "r²SCAN+rVV10", "program": "dft", "known_error": "In our tests on 74 crystals, 83 quadrupole couplings of various elements lay typically 10% from the measured ones, and within 25% four times in five, though small ones can be far off."}, "notes": ["The gradients are for atoms at rest. Vzz is the tensor's principal value of largest size. A coupling is the size of eQVzz/h, for the isotope's tabulated quadrupole moment Q (Stone, IAEA, INDC(NDS)-0833, 2021). A site's number counts its element's sites in the structure's order.", "Our tests had no ²H, and no ¹⁴N in a molecule. Where water or a CH₃, NH₃ or NH₄ group turns, a measured coupling is an average, and can be far smaller.", "The remaining notes are on the crystal's structure and ground state.", "In a crystal of molecules, the gap in r²SCAN+rVV10 was typically 35 to 45% narrower than by G₀W₀ in our tests."], "caution": "Some of these results are doubtful; see the notes after them.", "values": {"sites": {"C1": {"Vzz_1e21_V_per_m2": 3.37, "asymmetry": 0.34}, "C2": {"Vzz_1e21_V_per_m2": 3.09, "asymmetry": 0.42}, "C3": {"Vzz_1e21_V_per_m2": 4.13, "asymmetry": 0.51}, "C4": {"Vzz_1e21_V_per_m2": 3.88, "asymmetry": 0.04}, "C5": {"Vzz_1e21_V_per_m2": -0.75, "asymmetry": 0.9}, "C6": {"Vzz_1e21_V_per_m2": 4.84, "asymmetry": 0.04}, "C7": {"Vzz_1e21_V_per_m2": 3.66, "asymmetry": 0.2}, "C8": {"Vzz_1e21_V_per_m2": -1.28, "asymmetry": 0.75}, "C9": {"Vzz_1e21_V_per_m2": 3.96, "asymmetry": 0.13}, "C10": {"Vzz_1e21_V_per_m2": 1.93, "asymmetry": 0.73}, "C11": {"Vzz_1e21_V_per_m2": -2.92, "asymmetry": 0.68}, "C12": {"Vzz_1e21_V_per_m2": 3.74, "asymmetry": 0.21}, "C13": {"Vzz_1e21_V_per_m2": -3.02, "asymmetry": 0.73}, "H1": {"Vzz_1e21_V_per_m2": 2.65, "asymmetry": 0.08, "isotope": "2H", "quadrupole_coupling_size_MHz": 0.183, "highest_NQR_line_MHz": 0.141}, "H2": {"Vzz_1e21_V_per_m2": 2.88, "asymmetry": 0.02, "isotope": "2H", "quadrupole_coupling_size_MHz": 0.199, "highest_NQR_line_MHz": 0.15}, "H3": {"Vzz_1e21_V_per_m2": 2.55, "asymmetry": 0.06, "isotope": "2H", "quadrupole_coupling_size_MHz": 0.176, "highest_NQR_line_MHz": 0.135}, "H4": {"Vzz_1e21_V_per_m2": 2.67, "asymmetry": 0.09, "isotope": "2H", "quadrupole_coupling_size_MHz": 0.185, "highest_NQR_line_MHz": 0.143}, "H5": {"Vzz_1e21_V_per_m2": 2.72, "asymmetry": 0.05, "isotope": "2H", "quadrupole_coupling_size_MHz": 0.188, "highest_NQR_line_MHz": 0.143}, "H6": {"Vzz_1e21_V_per_m2": 2.68, "asymmetry": 0.08, "isotope": "2H", "quadrupole_coupling_size_MHz": 0.185, "highest_NQR_line_MHz": 0.143}, "H7": {"Vzz_1e21_V_per_m2": 2.59, "asymmetry": 0.02, "isotope": "2H", "quadrupole_coupling_size_MHz": 0.179, "highest_NQR_line_MHz": 0.135}, "H8": {"Vzz_1e21_V_per_m2": 2.7, "asymmetry": 0.09, "isotope": "2H", "quadrupole_coupling_size_MHz": 0.187, "highest_NQR_line_MHz": 0.144}, "H9": {"Vzz_1e21_V_per_m2": 1.79, "asymmetry": 0.03, "isotope": "2H", "quadrupole_coupling_size_MHz": 0.124, "highest_NQR_line_MHz": 0.094}, "H10": {"Vzz_1e21_V_per_m2": 2.8, "asymmetry": 0.08, "isotope": "2H", "quadrupole_coupling_size_MHz": 0.193, "highest_NQR_line_MHz": 0.149}, "H11": {"Vzz_1e21_V_per_m2": 2.77, "asymmetry": 0.07, "isotope": "2H", "quadrupole_coupling_size_MHz": 0.192, "highest_NQR_line_MHz": 0.147}, "H12": {"Vzz_1e21_V_per_m2": 2.78, "asymmetry": 0.08, "isotope": "2H", "quadrupole_coupling_size_MHz": 0.192, "highest_NQR_line_MHz": 0.148}, "H13": {"Vzz_1e21_V_per_m2": 2.74, "asymmetry": 0.05, "isotope": "2H", "quadrupole_coupling_size_MHz": 0.189, "highest_NQR_line_MHz": 0.144}, "H14": {"Vzz_1e21_V_per_m2": 2.77, "asymmetry": 0.08, "isotope": "2H", "quadrupole_coupling_size_MHz": 0.191, "highest_NQR_line_MHz": 0.147}, "H15": {"Vzz_1e21_V_per_m2": 2.77, "asymmetry": 0.08, "isotope": "2H", "quadrupole_coupling_size_MHz": 0.192, "highest_NQR_line_MHz": 0.148}, "H16": {"Vzz_1e21_V_per_m2": 2.72, "asymmetry": 0.09, "isotope": "2H", "quadrupole_coupling_size_MHz": 0.188, "highest_NQR_line_MHz": 0.145}, "H17": {"Vzz_1e21_V_per_m2": 2.8, "asymmetry": 0.06, "isotope": "2H", "quadrupole_coupling_size_MHz": 0.194, "highest_NQR_line_MHz": 0.148}, "O1": {"Vzz_1e21_V_per_m2": -14.0, "asymmetry": 0.51, "isotope": "17O", "quadrupole_coupling_size_MHz": 8.67, "highest_NQR_line_MHz": 2.49}, "O2": {"Vzz_1e21_V_per_m2": -16.8, "asymmetry": 0.27, "isotope": "17O", "quadrupole_coupling_size_MHz": 10.4, "highest_NQR_line_MHz": 3.08}, "O3": {"Vzz_1e21_V_per_m2": -13.1, "asymmetry": 0.86, "isotope": "17O", "quadrupole_coupling_size_MHz": 8.13, "highest_NQR_line_MHz": 2.2}, "O4": {"Vzz_1e21_V_per_m2": -13.5, "asymmetry": 0.54, "isotope": "17O", "quadrupole_coupling_size_MHz": 8.35, "highest_NQR_line_MHz": 2.38}, "N1": {"Vzz_1e21_V_per_m2": -3.66, "asymmetry": 0.11, "Vzz_axis": "towards a neighbouring H", "isotope": "14N", "quadrupole_coupling_size_MHz": 1.81, "highest_NQR_line_MHz": 1.41}, "N2": {"Vzz_1e21_V_per_m2": -7.84, "asymmetry": 0.1, "Vzz_axis": "at 89° to its shortest bond (to C)", "isotope": "14N", "quadrupole_coupling_size_MHz": 3.87, "highest_NQR_line_MHz": 3.0}, "N3": {"Vzz_1e21_V_per_m2": -7.88, "asymmetry": 0.05, "Vzz_axis": "at 90° to its shortest bond (to C)", "isotope": "14N", "quadrupole_coupling_size_MHz": 3.89, "highest_NQR_line_MHz": 2.97}}}, "structure": {"cell": {"a": 8.004, "b": 9.789, "c": 10.214, "alpha": 116.79, "beta": 111.1, "gamma": 92.03}, "sites": [["C", "2i", 0.0054, 0.1941, 0.4605], ["C", "2i", 0.0293, 0.7625, 0.3047], ["C", "2i", 0.0672, 0.177, 0.6085], ["C", "2i", 0.1076, 0.2795, 0.3019], ["C", "2i", 0.1395, 0.7071, 0.5267], ["C", "2i", 0.1619, 0.6892, 0.3766], ["C", "2i", 0.2706, 0.8918, 0.083], ["C", "2i", 0.3183, 0.7668, 0.6726], ["C", "2i", 0.3229, 0.1963, 0.4753], ["C", "2i", 0.3369, 0.1222, 0.0614], ["C", "2i", 0.3712, 0.6788, 0.75], ["C", "2i", 0.3933, 0.3491, 0.0329], ["C", "2i", 0.4306, 0.913, 0.7278], ["H", "2i", -0.0068, 0.3368, 0.2896], ["H", "2i", 0.0131, 0.7649, 0.196], ["H", "2i", 0.0529, 0.9203, 0.6507], ["H", "2i", 0.0632, 0.1599, 0.2], ["H", "2i", 0.0788, 0.5882, 0.4939], ["H", "2i", 0.1361, 0.9138, 0.0772], ["H", "2i", 0.1752, 0.1171, 0.6354], ["H", "2i", 0.2239, 0.3484, 0.3092], ["H", "2i", 0.2121, 0.3891, 0.553], ["H", "2i", 0.2527, 0.8026, 0.963], ["H", "2i", 0.2753, 0.0711, 0.3869], ["H", "2i", 0.2699, 0.386, 0.044], ["H", "2i", 0.3308, 0.8506, 0.1682], ["H", "2i", 0.3637, 0.2752, 0.9057], ["H", "2i", 0.3816, 0.2123, 0.5965], ["H", "2i", 0.4273, 0.2532, 0.4595], ["H", "2i", 0.4963, 0.548, 0.9107], ["O", "2i", 0.1839, 0.0769, 0.9477], ["O", "2i", 0.268, 0.621, 0.3263], ["O", "2i", 0.2726, 0.5519, 0.7128], ["O", "2i", 0.3881, 0.9967, 0.6644], ["N", "2i", 0.1654, 0.2724, 0.4538], ["N", "2i", 0.3972, 0.0372, 0.1387], ["N", "2i", 0.4555, 0.2614, 0.1178]], "relaxed_in": "r²SCAN+rVV10", "starting_structure": "a measured one from the Crystallography Open Database"}, "ground_state": {"method": "r²SCAN+rVV10", "program": "dft", "energy_above_hull_meV_per_atom": 185, "magnetic_order": "none"}, "notes_on_the_results": {"notes": ["By Löwdin's projections, N1's p orbital along the axis of Vzz holds 1.39 electrons, and the two across it 1.21 each on average; N2's p orbital along the axis of Vzz holds 1.56 electrons, and the two across it 1.19 each on average; N3's p orbital along the axis of Vzz holds 1.56 electrons, and the two across it 1.19 each on average. These counts move charge from anions to cations, so they compare only between sites with like neighbours, and to about 0.03 electron. In our tests such counts followed large changes of a gradient, but not always those of about 10%.", "Where the asymmetry is near 1, Vzz's sign and axis say little.", "The remaining notes are on the crystal's structure and ground state.", "Its volume ends 5% smaller than in the measured structure from which it began. The calculation leaves out thermal and zero-point expansion."]}, "run_times": {"this_property": ["r²SCAN+rVV10 single point with electric field gradients (74 atoms, 64 k-points): 27 s on 16 vCPUs (AMD EPYC).", "r²SCAN+rVV10 single point (74 atoms, 64 k-points): 95 s on 16 vCPUs (Intel Xeon).", "Together these used 33 vCPU-minutes."]}}